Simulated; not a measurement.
{"formula": "SrPdAu", "space_group": "C2/m", "property": "Bader charges", "method": {"name": "r²SCAN, with Bader's analysis of the density", "program": "our DFT code", "known_error": "In our tests on over 100 crystals, our DFT code's and VASP's mean charges of an element differed by 0.01 e in the median, and by about 0.3 e at most, in perchlorates, where our DFT code's match a calculation with all the electrons."}, "notes": ["A Bader charge is not an oxidation state: in a salt it's usually smaller, and in an alloy it also counts how the atoms share the space.", "Our own script averages the atoms' charges, and gives any maximum of the density on a bond between two like atoms of a non-metal or metalloid to those atoms.", "Electrons between the atoms, as in an electride, count as an atom's unless the density has a maximum there.", "The values leave out spin–orbit coupling."], "values": {"mean_charges_e": {"Sr": 1.42, "Pd": -0.64, "Au": -0.77}, "mean_basin_volumes_Å3": {"Sr": 18.6, "Pd": 24.4, "Au": 27.3}}, "structure": {"cell": {"a": 10.898, "b": 4.632, "c": 7.551, "beta": 132.49}, "sites": [["Sr", "4i", 0.0441, 0, 0.2932], ["Pd", "4i", 0.3418, 0, 0.2924], ["Au", "4i", 0.3317, 0, 0.8835]], "relaxed_in": "r²SCAN", "starting_structure": "a calculated one from the Alexandria database"}, "ground_state": {"method": "r²SCAN", "program": "our DFT code", "energy_above_hull_meV_per_atom": 58, "magnetic_order": "none"}, "repeats": [{"of": "Bader's analysis", "report": ["The program critic2 divided VASP's r²SCAN density of our DFT code's structure among the atoms by Bader's method.", "Bader charges, in e, as each element's mean: Sr +1.41, Pd −0.64 and Au −0.77."]}], "notes_on_the_results": {"notes": ["The remaining notes are on the crystal's structure and ground state.", "Another structure of this formula, one from Alexandria in space group Imma, lies 37 meV per atom below the crystal."]}, "run_times": {"this_property": ["Our DFT code, r²SCAN single point with Bader charges (6 atoms, 648 k-points): 46 s on 4 vCPUs (Intel Xeon)."]}}